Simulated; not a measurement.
{"formula": "BaSrMgSe3", "space_group": "Pnma", "property": "spin–orbit splittings at the band edges", "method": {"name": "r²SCAN with spin–orbit coupling", "program": "dft", "known_error": "In our tests on 11 semiconductors with no atom heavier than tellurium, r²SCAN's split-off energies were typically 5% under the measured ones (in Carrier and Wei, arXiv:cond-mat/0403409), while its gaps are usually too narrow, and its spin splittings have had only one test against measurement (Sakano et al., arXiv:1205.3005)."}, "notes": ["The bands, and so the gap, were made self-consistent with spin–orbit coupling, with no atom moved.", "The crystal has an inversion, which with time reversal keeps every level twofold, so no band's spins are split.", "The remaining notes are on the crystal's structure and ground state.", "The gap in r²SCAN+rVV10 is typically 20 to 30% too narrow, by our tests."], "values": {"r²SCAN_gap_without_the_coupling_eV": 2.61, "r²SCAN_gap_with_the_coupling_eV": 2.51, "valence_top_at": "Γ", "conduction_bottom_at": "Γ", "valence_spin_splitting_meV": 0, "valence_spin_splitting_coefficient_α_eV_Å": 0, "conduction_spin_splitting_meV": 0, "conduction_spin_splitting_coefficient_α_eV_Å": 0}, "structure": {"cell": {"a": 9.061, "b": 4.327, "c": 17.798}, "sites": [["Ba", "4c", 0.233, 0.25, 0.0419], ["Sr", "4c", 0.0765, 0.25, 0.7816], ["Mg", "4c", 0.125, 0.25, 0.3656], ["Se", "4c", 0.013, 0.25, 0.5996], ["Se", "4c", 0.1841, 0.25, 0.2265], ["Se", "4c", 0.3813, 0.25, 0.4208]], "relaxed_in": "r²SCAN+rVV10", "starting_structure": "a calculated one from the Open Quantum Materials Database"}, "ground_state": {"method": "r²SCAN+rVV10", "program": "dft", "energy_above_hull_meV_per_atom": 30, "magnetic_order": "none"}, "notes_on_the_results": {"notes": ["Without the coupling, neither edge is a threefold level that lies clear of the other bands, so no split-off energy is given."]}, "run_times": {"this_property": ["r²SCAN single point (24 atoms, 12 k-points): 13 s on 4 vCPUs (AMD EPYC).", "r²SCAN single point (24 atoms, 72 k-points): 16 s on 16 vCPUs (AMD EPYC).", "r²SCAN single point with band energies (24 atoms, 12 k-points, bands at 32 k-points): 19 s on 16 vCPUs (AMD EPYC).", "r²SCAN single point with band energies, 2 runs (24 atoms, 12 k-points): 21 s (bands at 6 k-points) and 26 s (bands at 10 k-points) on 4 vCPUs (AMD EPYC).", "r²SCAN+SOC single point with band energies (24 atoms, 12 k-points, with a search for the band edges over many further k-points): 33 s on 16 vCPUs (AMD EPYC).", "Together these used 22 vCPU-minutes."]}}